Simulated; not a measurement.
{"formula": "MgCdSe2", "space_group": "I-42d", "property": "second-order optical susceptibility", "method": {"name": "r²SCAN perturbation theory to third order, for the electrons at low frequency with the ions held, on the structure from r²SCAN+rVV10", "program": "The DFT code, with our own scripts for the figures over directions", "known_error": "In our tests on 17 crystals with gaps over 1.5 eV in r²SCAN, a main entry was typically 15% from the one measured with infrared light and at worst 3 times it, in NaNO₂, and small entries were far rougher."}, "notes": ["The response has local fields but no excitons, and keeps r²SCAN's own gap, which is about 2.2 eV on its k-mesh, though a mesh can miss the band edges.", "d is half of χ⁽²⁾, in Voigt's notation with x, y and z along a, b and c. Symmetry, and Kleinman's at low frequency, gives the entries that aren't listed, and all change sign in the inverted crystal.", "A powder's d is Kurtz and Perry's root mean square over orientations, which ignores phase matching. The largest d is a size, without its sign.", "A direction in square brackets is a lattice vector's.", "The remaining notes are on the crystal's structure and ground state.", "The gap in r²SCAN+rVV10 is typically 20 to 30% too narrow, by our tests."], "structure": {"cell": {"a": 6.006, "c": 12.043}, "sites": [["Mg", "4a", 0, 0, 0], ["Cd", "4b", 0, 0, 0.5], ["Se", "8d", 0.2376, 0.25, 0.125]], "relaxed_in": "r²SCAN+rVV10", "starting_structure": "a calculated one from the Alexandria database"}, "values": {"powder_d_pm_per_V": 10.7, "largest_d_with_pump_and_harmonic_polarised_alike_pm_per_V": 14.7, "light_polarised_for_that_d": "along [221]", "d_pm_per_V": {"d14": 12.7}, "refractive_indices_for_light_polarised": {"across c": 2.269, "along c": 2.267}, "miller_ratio_pm_per_V": 0.151}, "ground_state": {"method": "r²SCAN+rVV10", "program": "dft", "energy_above_hull_meV_per_atom": 13, "magnetic_order": "none"}, "notes_on_the_results": {"notes": ["Miller's ratio is the powder's d over the cube of the mean linear susceptibility. The run bounds its own numerical error at 0.01 pm/V in an entry of d."]}, "run_times": {"this_property": ["r²SCAN DFPT Raman tensors and χ⁽²⁾ with their ground state (8 atoms, 4×4×4 k-mesh, 6×6×6 k-mesh for the density and further k-points of its own for the field's response): 3.2 min on 16 vCPUs (Intel Xeon)."]}}